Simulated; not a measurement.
{"formula": "CsPdHg3", "space_group": "Pm-3m", "property": "Bader charges", "method": {"name": "r²SCAN, with Bader's analysis of the density", "program": "our DFT code", "known_error": "In our tests on over 100 crystals, our DFT code's and VASP's mean charges of an element differed by 0.01 e in the median, and by about 0.3 e at most, in perchlorates, where our DFT code's match a calculation with all the electrons."}, "notes": ["A Bader charge is not an oxidation state: in a salt it's usually smaller, and in an alloy it also counts how the atoms share the space.", "Our own script averages the atoms' charges, and gives any maximum of the density on a bond between two like atoms of a non-metal or metalloid to those atoms.", "Electrons between the atoms, as in an electride, count as an atom's unless the density has a maximum there.", "The values leave out spin–orbit coupling."], "structure": {"cell": {"a": 5.386}, "sites": [["Cs", "1a", 0, 0, 0], ["Pd", "1b", 0.5, 0.5, 0.5], ["Hg", "3c", 0, 0.5, 0.5]], "relaxed_in": "r²SCAN", "starting_structure": "a calculated one from the Open Quantum Materials Database"}, "values": {"mean_charges_e": {"Cs": 0.76, "Pd": -0.26, "Hg": -0.17}, "mean_basin_volumes_Å3": {"Cs": 36.3, "Pd": 20.0, "Hg": 33.3}}, "ground_state": {"method": "r²SCAN", "program": "our DFT code", "energy_above_hull_meV_per_atom": 0, "magnetic_order": "none"}, "run_times": {"this_property": ["Our DFT code, r²SCAN single point with Bader charges (5 atoms, 9×9×9 k-mesh): 13 s on 4 vCPUs (Intel Xeon)."]}}